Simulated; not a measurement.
{"formula": "LiAg2RhBr6", "space_group": "R3", "property": "Bader charges", "method": {"name": "r²SCAN+rVV10, with Bader's analysis of the density", "program": "our DFT code", "known_error": "In our tests on over 100 crystals, our DFT code's and VASP's mean charges of an element differed by 0.01 e in the median, and by about 0.3 e at most, in perchlorates, where our DFT code's match a calculation with all the electrons."}, "notes": ["A Bader charge is not an oxidation state: in a salt it's usually smaller, and in an alloy it also counts how the atoms share the space.", "Our own script averages the atoms' charges, and gives any maximum of the density on a bond between two like atoms of a non-metal or metalloid to those atoms.", "The remaining notes are on the crystal's structure and ground state.", "r²SCAN+rVV10 puts Cu's and Ag's filled d levels too high, so such a compound's gap is typically 1 to 2 eV too narrow, and can close."], "values": {"mean_charges_e": {"Li": 0.91, "Ag": 0.52, "Rh": 0.72, "Br": -0.44}, "mean_basin_volumes_Å3": {"Li": 3.9, "Ag": 19.7, "Rh": 14.7, "Br": 32.0}}, "structure": {"cell": {"a": 6.75, "c": 19.089}, "sites": [["Li", "3a", 0, 0, 0], ["Ag", "3a", 0, 0, 0.1575], ["Ag", "3a", 0, 0, 0.6634], ["Rh", "3a", 0, 0, 0.3417], ["Br", "9b", 0.0273, 0.3687, 0.0842], ["Br", "9b", 0.044, 0.6885, 0.9304]], "relaxed_in": "r²SCAN+rVV10", "starting_structure": "a calculated one from the Alexandria database"}, "ground_state": {"method": "r²SCAN+rVV10", "program": "our DFT code", "energy_above_hull_meV_per_atom": 39, "magnetic_order": "none"}, "run_times": {"this_property": ["Our DFT code, r²SCAN+rVV10 single point with Bader charges (10 atoms, 196 k-points): 80 s on 4 vCPUs (Intel Xeon)."]}}